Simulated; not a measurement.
{"formula": "Sr8AuIn2", "space_group": "C2/m", "property": "relaxed structure and formation energy", "method": {"name": "r²SCAN", "program": "dft", "known_error": "On alloys and other crystals with few anions or none in our tests, it missed measured formation enthalpies by 0.05 eV per atom and volumes by 1.5% on average. Its competing phases and elements may have used any of our builds. Put on one zero, their energies agreed within 0.13 meV per atom in nine of ten, but about one magnetic run in fifty ended in another state."}, "notes": ["A learned potential took the relaxation's first steps, and DFT finished it. No distortion of lower symmetry was looked for, except any that an order of spins or orbitals brings, so the crystal may be unstable against one.", "In our tests the cohesive energies of 22 transition metals missed by 0.4 eV per atom on average, and a compound carries its elements' errors in proportion.", "The states at the Fermi level are averaged over about 0.1 eV.", "A label such as Sr1 counts that element's sites, in the structure's order.", "The formation energy is relative to fcc Sr (ferromagnetic in r²SCAN, unlike the real metal; the moments lower that metal by about 8 meV per Sr atom), fcc Au and tetragonal In."], "values": {"formation_energy_eV_per_atom": -0.379, "cohesive_energy_eV_per_atom": 2.43, "band_gap_eV": 0.0, "states_at_fermi_level_per_eV_per_atom": 0.61, "unenhanced_sommerfeld_coefficient_mJ_per_K2_per_mol_of_atoms": 1.43, "density_g_per_cm3": 4.27, "volume_Å3_per_atom": 39.82, "magnetic_order": "antiferromagnetic", "kind_of_order_is_decided_in_this_method": true, "net_moment_μB_per_formula_unit": 0.0, "dimensions_of_bonding": 3, "is_polar": false, "nearest_neighbours_Å": {"Sr–Au": 3.35, "Sr–In": 3.39}, "neighbours": {"Sr1": "1 Au at 3.35 Å, 2 In at 3.71 Å and 8 Sr at 3.86 to 4.33 Å", "Sr2": "1 Au at 3.35 Å, 3 In (1 at 3.51 and 2 at 3.59 Å) and 7 Sr at 3.85 to 4.30 Å", "Sr3": "3 In (1 at 3.39 and 2 at 3.64 Å) and 8 Sr at 3.87 to 4.15 Å", "Sr4": "2 Au at 3.42 Å, 1 In at 3.43 Å and 10 Sr (5 at 3.73 to 3.86 and 5 at 4.42 to 4.68 Å)", "Au": "8 Sr (4 at 3.35 and 4 at 3.42 Å) [cube]", "In": "9 Sr at 3.39 to 3.71 Å"}, "energy_above_hull_meV_per_atom": null}, "structure": {"cell": {"a": 20.458, "b": 5.725, "c": 7.86, "beta": 107.88}, "sites": [["Sr", "4i", 0.0948, 0, 0.4316], ["Sr", "4i", 0.1578, 0, 0.9577], ["Sr", "4i", 0.2903, 0, 0.6948], ["Sr", "4i", 0.4722, 0, 0.2049], ["Au", "2a", 0, 0, 0], ["In", "4i", 0.318, 0, 0.2913]], "relaxed_in": "r²SCAN", "before_relaxation": {"source": "a calculated one from the Alexandria database", "space_group": "C2/m", "cell": {"a": 20.428, "b": 5.773, "c": 7.837, "beta": 107.74}, "sites": [["Sr", "4i", 0.0951, 0, 0.431], ["Sr", "4i", 0.1573, 0, 0.9581], ["Sr", "4i", 0.291, 0, 0.6962], ["Sr", "4i", 0.4727, 0, 0.2074], ["Au", "2a", 0, 0, 0], ["In", "4i", 0.3177, 0, 0.2892]]}}, "notes_on_the_results": {"notes": ["The energy above the hull has no value, since the competing phases weren't searched for spins that no one atom holds, which could lower them too. Nor were the elements, so the formation energy may be too low. The crystal's state without spin lies at least 38 meV per atom above the hull, by our list of measured and predicted phases in the same method, and perhaps much more.", "The spin density's absolute value adds up to 1.62 μB per formula unit, and the moments within atomic spheres, without their signs, to 0.21. Before it's relaxed, this state lies 3.7 meV per atom below the one without spin, and 3.7 on a finer k-mesh. Another pattern of the spins is too close in energy to rank, so the pattern is in doubt, and with it the bands near the Fermi level. DFT often gives a metal weak moments that the real one lacks, so this one's may not be real.", "Its bands and formation energy have no values with spin–orbit coupling, since the run with it ended with other moments than the run without, which may or may not be the coupling's doing. Those runs have no gap, with the coupling or without it."]}, "run_times": {"relaxation_and_ground_state": ["The learned potential PET-MAD, first guess at the structure, which DFT may not use (11 atoms): 17 s on 4 vCPUs (AMD EPYC).", "r²SCAN single point, 2 runs (11 atoms): 14 s (80 k-points, light settings) and 40 s (24 k-points, spin-polarised) on 4 vCPUs (AMD EPYC).", "r²SCAN single point, 8 runs (11 atoms, 80 k-points, spin-polarised, light settings): 13 to 25 s each on 16 vCPUs (AMD EPYC), summing to 2.4 min.", "r²SCAN relaxation, 2 runs (11 atoms): 14 s (200 k-points, 2 steps) and 21 s (120 k-points, 6 steps) on 16 vCPUs (AMD EPYC).", "r²SCAN single point, 21 runs: from 50 s (11 atoms, 48 k-points, light settings) to 16 min (22 atoms, 120 k-points, spin-polarised) on 4 vCPUs (Intel Xeon), summing to 91 min.", "r²SCAN single point, 2 runs (spin-polarised): 8.7 min (11 atoms, 540 k-points) and 12 min (22 atoms, 120 k-points) on 16 vCPUs (Intel Xeon).", "r²SCAN relaxation (11 atoms, 240 k-points, spin-polarised, 4 steps): 10 min on 16 vCPUs (Intel Xeon).", "r²SCAN single point with band energies (11 atoms, 240 k-points, bands at 186 k-points, spin-polarised): 3.3 min on 16 vCPUs (Intel Xeon).", "r²SCAN single point with density of states (11 atoms, 48 k-points, 384-point k-mesh for the density of states, spin-polarised): 5.4 min on 4 vCPUs (Intel Xeon).", "r²SCAN+SOC single point with density of states (11 atoms, 48 k-points, 384-point k-mesh for the density of states): 13 min on 16 vCPUs (Intel Xeon).", "Together these used 20 vCPU-hours."]}}